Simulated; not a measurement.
{"formula": "KMo(SO4)2", "space_group": "P-3", "property": "refractive index and optical absorption", "method": {"name": "r²SCAN+U by independent particles, moved to HSE06's gap, without excitons, local fields, phonons or spin–orbit coupling", "program": "dft", "known_error": "We have no test on magnets, and in our tests on 54 other crystals with direct gaps over 1.2 eV, it missed the refractive index measured below the gap by 3% on average."}, "notes": ["In a magnet one shift for all transitions is crude, and those within an ion's own shell, which colour many such crystals, are missing.", "The onsets share the error of HSE06's gap. In our one test on a magnet of a 4d or 5d metal HSE06's gap was about 2 eV wider than the measured one, and in 44 magnetic insulators of 3d metals it missed by 0.7 eV on average.", "Coordinates of k are in the reciprocal axes of the conventional cell.", "The remaining notes are on the crystal's structure and ground state.", "The gap in r²SCAN+U may be too narrow, but a U on Mo or W can also open a gap in a crystal that is really a metal.", "r²SCAN+U can choose the wrong magnetic order, or give one to a crystal that really has none."], "caution": "Some of these results are doubtful; see the notes after them.", "structure": {"cell": {"a": 4.876, "c": 8.154}, "sites": [["K", "1a", 0, 0, 0], ["Mo", "1b", 0, 0, 0.5], ["S", "2d", "1/3", "2/3", 0.2771], ["O", "2d", "1/3", "2/3", 0.0995], ["O", "6g", 0.0603, 0.3672, 0.3395]], "relaxed_in": "r²SCAN+U (U = 2.7 eV on Mo)", "starting_structure": "a calculated one from the Alexandria database"}, "values": {"refractive_index_at_long_wavelengths": 1.69, "electronic_permittivity": 2.84, "refractive_index_at_589_nm": 1.71, "refractive_index_at_589_nm_by_polarisation": {"across c": 1.7, "along c": 1.72}, "birefringence_at_long_wavelengths": 0.017, "birefringence_at_589_nm": 0.018, "abbe_number": 47, "onset_of_direct_absorption_at_1_per_μm_eV": 4.8, "onset_above_band_gap_eV": 0.83, "onset_of_direct_absorption_at_10_per_μm_eV": 5.22, "direct_absorption_at_589_nm_per_μm": 0, "efficiency_of_an_ideal_solar_cell_0.5_μm_thick_by_direct_absorption_percent": 0.0}, "ground_state": {"method": "r²SCAN+U", "program": "dft", "energy_above_hull_meV_per_atom": 0, "magnetic_order": "ferromagnetic", "kind_of_order_is_decided_in_this_method": false}, "notes_on_the_results": {"notes": ["Every transition is moved up by 0.20 eV, which makes the least direct gap 4.79 eV, as in HSE06. The band gap in HSE06 is 3.96 eV, and without a phonon or the flip of a spin nothing is absorbed between the two.", "The transition across r²SCAN+U's least direct gap, at a point near k = (0.24, 0.11, 0.4), is weak: its Kane energy 2|p|²/m is 0.02 eV, as a mean over polarisations (0.02 across c and 0.01 along c). The first transition at that point whose mean Kane energy is 1 eV or more lies 2.54 eV higher.", "The polarisations' onsets lie close together: their spread, from where one reaches 1 per μm to where all do, is 0.01 eV.", "Up to 12 eV, the mean ε₂, smoothed by 0.1 eV, has 6 peaks, of which the lowest in energy and the most prominent are 0.46 at 5.3 eV, 2.6 at 6.5 eV, 1.7 at 7.4 eV and 3.0 at 10.4 eV.", "HSE06 can hold up moments and open a false gap in a compound of a 4d or 5d metal that is really a metal, as many ruthenates and molybdates are.", "The remaining notes are on the crystal's structure and ground state.", "The magnetic order is undecided, since the lowest states are too close to rank with confidence."]}, "run_times": {"this_property": ["HSE06 single point with band energies (12 atoms, 36 k-points, bands at 5 k-points, spin-polarised): 15 s on 16 vCPUs (AMD EPYC).", "PBEsol+U single point (12 atoms, 18 k-points, spin-polarised): 7 s on 4 vCPUs (Intel Xeon).", "HSE06 single point (12 atoms, 36 k-points, spin-polarised): 13 s on 16 vCPUs (Intel Xeon).", "r²SCAN+U single point with independent-particle optics (12 atoms, 8×8×8 k-mesh, 85 bands, k·p interpolation between the k-points, spin-polarised): 48 s on 16 vCPUs (Intel Xeon).", "r²SCAN+U single point with independent-particle optics (12 atoms, 8×8×8 k-mesh, 1 k-point for the optics, 29 empty bands, spin-polarised): 27 s on 16 vCPUs (Intel Xeon).", "Together these used 28 vCPU-minutes."]}}